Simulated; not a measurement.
{"formula": "RbCu2VS4", "space_group": "Ama2", "property": "each d shell's own U and V, and the gap and moments with them", "method": {"name": "linear response for U and V in r²SCAN, starting from the crystal as relaxed in r²SCAN", "program": "dft", "settings": {"element": "V"}, "run_in": "r²SCAN+U+V", "as_run": ["The DFT code calculated U and V by linear response in r²SCAN, without spin and with no atom moved, and repeated that until they were self-consistent."], "by_quantity": ["band gap: r²SCAN with its own U and V"], "in_general": "U, the repulsion within a d shell, and V, that with the ligands' p shells, come from their occupations' response to shifted levels, self-consistently in r²SCAN, on the ground state's structure and magnetic order. A U belongs to its functional and orbitals, here the 2+ ions'. Gaps missed measured ones by 0.4 eV on average in chlorides, bromides and chalcogenides, and 1 in oxides. MnF₂'s is over 3 eV too narrow. The DFT code calculates the states, their responses and each U and V. Our own scripts take means, gaps and orbitals' shares from its outputs, and the middle of any V that it gives only as a range.", "caveats": ["U and V are calculated, but the orbitals on which they act were chosen here partly for giving gaps nearer to some measured ones, perhaps including this crystal's."]}, "notes": ["The DFT code calculated U and V by linear response in r²SCAN, without spin and with no atom moved, and repeated that until they were self-consistent."], "values": {"mean_U_by_linear_response_in_r²SCAN_in_eV": 5.63, "mean_V_to_the_ligands_by_linear_response_in_r²SCAN_in_eV": 0.46, "band_gap_by_r²SCAN+U+V_in_eV": 1.62, "band_gap_by_r²SCAN+U_with_its_own_U_and_no_V_in_eV": 1.45, "largest_moment_of_an_atom_by_r²SCAN+U+V_in_μB": 0}, "structure": {"cell": {"a": 7.404, "b": 18.397, "c": 5.391}, "sites": [["Rb", "4b", 0.25, 0.1826, 0], ["Cu", "4a", 0, 0, 0.2629], ["Cu", "4b", 0.25, 0.396, 0.2464], ["V", "4b", 0.25, 0.3934, 0.7468], ["S", "4b", 0.25, 0.2991, 0.5096], ["S", "4b", 0.25, 0.4927, 0.5137], ["S", "8c", 0.0095, 0.3942, 0.9814]], "relaxed_in": "r²SCAN", "starting_structure": "a measured one from the Crystallography Open Database"}, "notes_on_the_results": {"notes": ["U: V 5.63 eV. V: V–S 0.67 eV at 2.15 Å and 0.25 eV at 2.22 Å, with 0.45 eV at lengths between.", "The d shell is full on Cu1 and Cu2, which get no U, since a full shell barely responds.", "Raising the d levels of one V atom drives electrons out of its shell at 0.825 per eV with the potential held, and at 0.149 once the other electrons have responded. U is roughly the difference of those two rates' reciprocals.", "Occupations of the natural d orbitals, out of 1: V, 3.50 electrons, 0.44 × 2, 0.42, 0.23, 0.21 of each spin.", "Band gap: U and V give 1.62 eV, the same U alone gives 1.45 eV, and plain r²SCAN gives 1.28 eV.", "Within 0.3 eV of the k-mesh's band edges, the valence band is 52% S p, 42% Cu d and 3% V d, and the conduction band 52% V d, 31% S p and 5% Cu d. Here d is counted on the 2+ ions' orbitals."]}, "run_times": {"this_calculation": ["r²SCAN+U+V self-consistent Hubbard parameters by DFPT with ground states and bands (16 atoms, 6 k-points, 6-point q-mesh): 7.7 min on 16 vCPUs (AMD EPYC)."]}}